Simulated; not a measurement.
{"formula": "Ni2ScAsO6", "space_group": "R3", "property": "band gap", "method": {"name": "HSE06, without phonons or spin–orbit coupling", "program": "dft", "known_error": "In our tests on 44 magnetic insulators of 3d metals, HSE06 missed the measured gap, mostly an edge of absorption, by 0.7 eV on average, and was usually too wide."}, "notes": ["The least direct gap is taken within one spin.", "HSE06's band edges were sought on its k-mesh, at points where the ground state's bands lie at or near their edges, and where its own levels pointed to a narrower gap. So a place that symmetry doesn't fix is usually taken from those bands, and is only rough.", "Excitations within a partly filled d shell can absorb light far below this gap.", "Coordinates of k are in the reciprocal axes of the conventional cell.", "The remaining notes are on the crystal's structure and ground state.", "r²SCAN+U can choose the wrong magnetic order, or give one to a crystal that really has none."], "structure": {"cell": {"a": 5.05, "c": 13.698}, "sites": [["Ni", "3a", 0, 0, 0], ["Ni", "3a", 0, 0, 0.4927], ["Sc", "3a", 0, 0, 0.2032], ["As", "3a", 0, 0, 0.6944], ["O", "9b", 0.0091, 0.3726, 0.4281], ["O", "9b", 0.0506, 0.6727, 0.2722]], "relaxed_in": "r²SCAN+U (U = 2.4 eV on Ni)", "starting_structure": "a calculated one from the Alexandria database"}, "values": {"band_gap_eV": 4.64, "gap_type": "indirect", "valence_top_at": "near k = (0, 0, 0.22)", "conduction_bottom_at": "zone-boundary point k = (0, 0.5, 1)", "least_direct_gap_eV": 4.89, "least_direct_gap_at": "near k = (0.14, 0.37, 0.83)", "sizes_of_the_largest_moments_within_atomic_spheres_μB": {"Ni": 1.7}}, "ground_state": {"method": "r²SCAN+U", "program": "dft", "energy_above_hull_meV_per_atom": 44, "band_gap_eV": 3.44, "magnetic_order": "ferrimagnetic"}, "notes_on_the_results": {"notes": ["Both edges belong to the spin of the positive moments.", "The remaining notes are on the crystal's structure and ground state.", "Its opposed Ni moments are equal, as in an antiferromagnet, and it counts as ferrimagnetic only because no symmetry relates their sites."]}, "run_times": {"this_property": ["HSE06 single point with band energies (10 atoms, 4×4×4 k-mesh, bands at 3 k-points, spin-polarised): 30 s on 16 vCPUs (AMD EPYC)."]}}